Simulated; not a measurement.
{"formula": "Li3MnPtO6", "space_group": "C2", "property": "refractive index and optical absorption", "method": {"name": "r²SCAN by independent particles, moved to HSE06's gap, without excitons, local fields, phonons or spin–orbit coupling", "program": "dft", "known_error": "In our test on PbTe, whose gap spin–orbit coupling nearly closes, this method falsely made it a solar cell of 28% efficiency."}, "notes": ["Spin–orbit coupling, which is left out, may change the gap and this spectrum.", "The onsets share the error of HSE06's gap. In our tests on 44 magnetic insulators of 3d metals, HSE06 missed the measured gap, mostly an edge of absorption, by 0.7 eV on average, and was usually too wide.", "The remaining notes are on the crystal's structure and ground state.", "With spin–orbit coupling a gap in r²SCAN is usually too narrow, so it needn't be nearer the real one than the gap without.", "r²SCAN can choose the wrong magnetic order, or give one to a crystal that really has none."], "caution": "Some of these results are doubtful; see the notes after them.", "values": {"refractive_index_at_long_wavelengths": 3.62, "electronic_permittivity": 13.1, "refractive_index_at_589_nm": 1.92, "refractive_index_at_589_nm_by_polarisation": {"perpendicular to the bc plane": 1.45, "along c": 1.98, "along b": 2.26}, "birefringence_at_long_wavelengths": 2.316, "birefringence_at_589_nm": 0.817, "abbe_number": null, "onset_of_direct_absorption_at_1_per_μm_eV": 0.74, "onset_above_band_gap_eV": 0.13, "onset_of_direct_absorption_at_10_per_μm_eV": 0.79, "direct_absorption_at_589_nm_per_μm": 7.2, "efficiency_of_an_ideal_solar_cell_0.5_μm_thick_by_direct_absorption_percent": 18.0}, "structure": {"cell": {"a": 5.032, "b": 8.742, "c": 5.112, "beta": 109.42}, "sites": [["Li", "2a", 0, 0, 0], ["Li", "2a", 0, 0.3247, 0], ["Li", "2b", 0, 0.8357, 0.5], ["Mn", "2b", 0, 0.1824, 0.5], ["Pt", "2b", 0, 0.5149, 0.5], ["O", "4c", 0.2162, 0.3441, 0.7267], ["O", "4c", 0.2317, 0.1746, 0.2784], ["O", "4c", 0.2344, 0.0233, 0.7086]], "relaxed_in": "r²SCAN", "starting_structure": "a calculated one from the Open Quantum Materials Database"}, "ground_state": {"method": "r²SCAN", "program": "dft", "energy_above_hull_meV_per_atom": 82, "magnetic_order": "antiferromagnetic"}, "notes_on_the_results": {"notes": ["Spin–orbit coupling takes much of r²SCAN's gap, so this spectrum, which lacks it, may be far from the real one.", "Every transition is moved up by 0.45 eV, which makes the least direct gap 0.72 eV, as in HSE06. The band gap in HSE06 is 0.61 eV, and without phonons nothing is absorbed between the two.", "The transition across r²SCAN's least direct gap is forbidden or nearly so: its Kane energy 2|p|²/m is under 0.01 eV. No transition at that point up to 3.0 eV higher has a mean Kane energy of 1 eV. But absorption is strong just above that gap, so the transition across the least direct gap doesn't describe the edge.", "Up to 8 eV, the mean ε₂, smoothed by 0.1 eV, has peaks of 29 at 0.9 eV, 2.0 at 2.0 eV, 3.4 at 3.4 eV and 8.9 at 5.8 eV.", "Light of 589 nm lies above the direct gap, so the index there is the real part of a complex one, which we haven't tested and which can change fast with the wavelength. The mean index rises by 0.0453 from 656 to 486 nm, for an Abbe number of 20.5, which doesn't count, since the crystal absorbs at or near those wavelengths.", "Sunlight (AM1.5G) offers 61.8 mA/cm² above the band gap of 0.61 eV, of which a film 500 nm thick on a mirror, with no reflection at its front, absorbs 57.6 by direct transitions. With only the radiative loss of a perfect absorber with that gap, a film's efficiency would be 18.0%. That is as uncertain as the absorption near the edge.", "The shift exceeds the gap that it corrects, so the strength of the absorption near the edge is uncertain. Where that absorption is strong, the index is uncertain too, even at long wavelengths. In a magnet one shift for all transitions is crude, and those within an ion's own shell, which colour many such crystals, are missing. If p, d or f levels of Pt form a band edge, spin–orbit coupling mixes them, which can brighten a weak or forbidden transition, though not one that parity forbids.", "HSE06 can hold up moments and open a false gap in a compound of a 4d or 5d metal that is really a metal, as many ruthenates and molybdates are.", "The remaining notes are on the crystal's structure and ground state.", "Without a U, the gap in r²SCAN of a compound with moments on an open d shell can be several times too narrow."]}, "run_times": {"this_property": ["HSE06 single point with band energies, 3 runs (22 atoms, 32 k-points, spin-polarised): from 39 s to 73 s (both of those: bands at 2 k-points) on 16 vCPUs, summing to 3.0 min.", "PBEsol+U single point, 6 runs (22 atoms, 12 k-points, spin-polarised): 10 to 13 s each on 4 vCPUs (Intel Xeon), summing to 70 s.", "PBEsol+U search for the lowest filling of the orbitals (22 atoms, 12 k-points, spin-polarised, light settings): 58 s on 4 vCPUs (Intel Xeon).", "r²SCAN single point with independent-particle optics (22 atoms, 500 k-points, 151 bands, k·p interpolation between the k-points, spin-polarised): 3.7 min on 16 vCPUs (Intel Xeon).", "r²SCAN single point with independent-particle optics (22 atoms, 500 k-points, 1 k-point for the optics, 45 empty bands, spin-polarised): 1.9 min on 16 vCPUs (Intel Xeon).", "Together these used 2.5 vCPU-hours."]}}